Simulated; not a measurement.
{"formula": "AgCuCl6", "space_group": "P-1", "property": "orbital make-up of the electronic states", "method": {"name": "r²SCAN+rVV10, with Löwdin's projections of the states", "program": "our DFT code", "known_error": "In our tests on 61 crystals, our DFT code and VASP agreed within 0.05 eV on a centre and 1 point on a share nine times in ten, but another choice of orbitals often changes a share by 10 to 60% of itself, and typically moves a centre by 0.1 eV, or by 0.3 for an early metal's d and 0.7 for a metal's p."}, "notes": ["Our DFT code projects the states on free atoms' orbitals, made orthogonal by Löwdin's method, and our own script averages over energy, so counts and shares are approximate.", "A shell's centre is the mean energy of the middle 80% of its filled states, over all its element's atoms, and its marks are the means around their 10% and 90% points. Its count includes its share of the bonds, so a formally empty shell has one too.", "Energies are from the valence-band top, and states are counted down to −12 eV, or −17 for Cl 3p. A shell may have gaps between its marks, so its centre is a mean and needn't be a level. Weight in a distant band can pull a mark far out, and the centre too.", "The shares of the highest filled and the lowest empty state are means over any states that are degenerate with them. Those within 0.3 eV can differ, since a flatter band nearby can outweigh that state.", "The rest of the states lies in shells that aren't named, such as most elements' outer s, or in no orbital, as between the atoms. Most metals' empty p shells aren't projected on, so their neighbours' counts and shares take in part of that weight.", "The remaining notes are on the crystal's structure and ground state.", "r²SCAN binds monovalent Cu in halides too weakly against divalent Cu and the metal, by 0.3 to 0.5 eV for each Cu atom in our tests against measurement. So it makes the real CuCl, CuBr and CuI unstable, and halides with less Cu too stable.", "Without a U, the gap in r²SCAN+rVV10 of a compound with moments on an open d shell can be several times too narrow.", "r²SCAN+rVV10 can choose the wrong magnetic order, or give one to a crystal that really has none."], "structure": {"cell": {"a": 5.947, "b": 6.76, "c": 6.318, "alpha": 108.47, "beta": 113.03, "gamma": 101.07}, "sites": [["Ag", "1a", 0, 0, 0], ["Cu", "1c", 0, 0.5, 0], ["Cl", "2i", 0.0874, 0.2176, 0.7816], ["Cl", "2i", 0.2051, 0.7326, 0.8848], ["Cl", "2i", 0.4766, 0.3741, 0.549]], "relaxed_in": "r²SCAN+rVV10", "starting_structure": "a calculated one from the Alexandria database"}, "values": {"filled_shells": {"Ag 4d": {"electrons_per_atom": 9.5, "centre_eV": -3.46, "lower_mark_eV": -5.1, "upper_mark_eV": -1.6}, "Cu 3d": {"electrons_per_atom": 9.4, "centre_eV": -2.33, "lower_mark_eV": -4.3, "upper_mark_eV": -0.9}, "Cl 3p": {"electrons_per_atom": 5.3, "centre_eV": -2.89, "lower_mark_eV": -5.5, "upper_mark_eV": -1.0}}, "shares_within_0.3_eV_of_the_valence_band_top_percent": {"Cl 3p": 70, "Ag 4d": 22, "Cu 3d": 6, "the rest": 2}, "shares_within_0.3_eV_of_the_conduction_band_bottom_percent": {"Cl 3p": 64, "Ag 4d": 33, "Cu 3d": 1, "the rest": 2}, "shares_of_the_highest_filled_state_percent": {"Cl 3p": 72, "Ag 4d": 26, "Cu 3d": 1, "the rest": 1}, "shares_of_the_lowest_empty_state_percent": {"Cl 3p": 63, "Ag 4d": 34, "the rest": 2}}, "ground_state": {"method": "r²SCAN+rVV10", "program": "our DFT code", "energy_above_hull_meV_per_atom": 55, "magnetic_order": "antiferromagnetic"}, "run_times": {"this_property": ["Our DFT code, r²SCAN+rVV10 single point with density of states (16 atoms, 90 k-points, 500-point k-mesh for the density of states, spin-polarised): 3.4 min on 16 vCPUs (Intel Xeon)."]}}